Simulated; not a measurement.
{"compound": "Lu(C13H28N3)(C5H5)2", "formula": "C23H38LuN3", "g_per_mol": 531.5, "ligands_with_charges_guessed_from_their_bond_lengths": {"C13H28N3": "CC(C)N=C([N-]C(C)C)N(C(C)C)C(C)C, bound by 2 N in the start", "C5H5": "c1cc[cH-]c1, bound by 5 C in the start"}, "crystal": "This packing is hypothetical. The start is the measured structure of Y(C13H28N3)(C5H5)2 (at 293 K, 2004, doi:10.1021/om049866u; COD 4063067), with its Y replaced by Lu. A real crystal of the compound, if there is one, may pack or join in another way, which would probably make it less volatile. As it's used here, it's in P2_1/c and is made of molecules, with 4 C23H38LuN3 in a primitive cell.", "method": "Plane-wave PAW DFT in VASP 6.6.1, at 520 eV, without spin–orbit coupling. rev-vdW-DF2 relaxed the crystal, with its cell and in its starting symmetry unless a mode at Γ proved clearly unstable, and the free molecule. r²SCAN-D4, r²SCAN+rVV10 and, in all but the dearest crystals, PBE0-D4 are single points on those structures. The compound is taken to stay this crystal and to evaporate whole: melting, other crystal forms, the loss of a ligand and decomposition weren't calculated, so a value doesn't show that it can be sublimed. Each molecule is in a cube that keeps it over 9 Å from its images, with a dipole correction. The crystal's k-mesh is 2×2×1 for its energies, in a primitive cell of 8.8×9.1×29.4 Å, and repeats over at least 10.5 Å for its relaxation. PBE0's exact exchange is cut off at 7 Å in both phases. No larger or smaller molecule was tried in the vapour. Its vibrations weren't calculated, so it has no vapour pressure, and the crystal's stability is untested.", "known_errors": ["In a check against measurements, rev-vdW-DF2 met our marks for enthalpies and temperatures, but missed our mark for changes between like compounds. They're mostly halides, carbonyls, cyclopentadienyls and β-diketonates, with no amide or alkoxide. Some vibrations, single points and gases' shapes were redone after its first scores.", "On 69 measured crystals the enthalpy's mean error was 13% in rev-vdW-DF2, 13% in r²SCAN-D4, 19% in r²SCAN+rVV10 and 11% in PBE0-D4, with biases of +8%, +3%, +17% and +3%. Part of that is the measurements', as two of one compound differ by 13% on average, in the 39 that have several. In rev-vdW-DF2 the change between 92 like pairs was off by 14 kJ/mol (81% of its mean size), with the right sign in 40 of the 53 changes of 10 kJ/mol or more.", "On 29, the kelvins at which a measured pressure is reached were off by 8%, 12%, 8% and 12%, in that order of methods, and the pressures by a mean 1.0, 1.6, 1.0 and 1.7 powers of ten. For the 16 metal-organics, hypothetical packings included, log10 of the calculated pressure over the measured one averaged +1.2, +1.9, +0.1 and +2.4, and 9 M(acac)3's entropies of sublimation were 12 to 20% too high, which r²SCAN+rVV10's high enthalpies offset.", "Hypothetical packings were off by 24% in 25 enthalpies and 15% in 6 temperatures, in rev-vdW-DF2. The worst temperature, ZrBr4's, was off by -44%.", "A second DFT program, our DFT code, repeated 44 early crystals' static energies on the same structures. It differed by a mean 1.5% in r²SCAN+rVV10, but was always lower in rev-vdW-DF2: by 4 to 7% for compounds with carbon, and by up to 18% for halides.", "In small crystals, 680 eV (six tested) or finer grids (five) moved the static energies by 0.6% at most. Another 3 Å on the least vacuum and the mesh's least repeat (eleven) moved them by up to 0.3%, or 2% in SbI3. A larger cell for the vibrations moved six crystals' entropies by up to 1.6%, and their lowest optical modes by up to 7%, but in 39 whose first cell had forces of over 0.04 eV/Å it moved the entropy by up to 6%, and in 17 of those a low mode by 10 to 58%. ", "For a random 30 early molecules of over 35 atoms, a longer search of the gas's shapes, from another seed, gained at most 0.6 kJ/mol (0.3% of the static energy). "], "spin": {"net_unpaired_electrons": "0", "about": "No other spin of the crystal's own molecule was calculated. The 4f shell of Lu is held in the core, and isn't counted."}, "sublimation": [{"change": "Lu(C13H28N3)(C5H5)2, crystal → Lu(C13H28N3)(C5H5)2, gas", "static_energy_kJ_per_mol": {"rev-vdW-DF2": 144.1, "r²SCAN-D4": 123.1, "r²SCAN+rVV10": 148.2, "PBE0-D4": 116.9, "range": "31.3 kJ/mol, 24% of their mean size"}, "enthalpy_at_298_K_kJ_per_mol_guessed_as_2RT_less": {"rev-vdW-DF2": 139.1, "r²SCAN-D4": 118.2, "r²SCAN+rVV10": 143.2, "PBE0-D4": 112.0, "range": "31.2 kJ/mol, 24% of their mean size"}}], "parts_of_the_first_static_energy_kJ_per_mol": {"parting_the_rigid_molecules_in_rev-vdW-DF2": 149.2, "their_relaxing_in_the_gas_in_rev-vdW-DF2": -5.1, "the_D4_term_of_r²SCAN-D4": 84.8, "the_D4_term_of_PBE0-D4": 133.2}, "in_rev-vdW-DF2": {"mean_bonds_Å": {"relaxed_crystal": {"Lu–N": 2.263, "Lu–C": 2.602}, "gas": {"Lu–N": 2.273, "Lu–C": 2.6}}, "crystal": {"density_g_per_cm3": 1.59, "short_contacts_between_molecules_Å": {"C···H": 2.65, "H···H": 2.17, "C···C": 3.56}, "space_group": "P2_1/c", "hall_symbol": "-P 2ybc", "cell_Å_and_degrees": [8.79, 29.415, 10.371, 90.0, 124.064, 90.0], "fractional_sites": "Lu 0.8782 0.8453 0.5166; N 0.1796 0.9161 0.9288; N 0.1363 0.8546 0.7574; N 0.9000 0.9038 0.6681; C 0.3162 0.9561 0.8060; C 0.1981 0.0028 0.9343; C 0.0372 0.8672 0.0284; C 0.2815 0.9230 0.2039; C 0.2965 0.7875 0.9218; C 0.4302 0.8310 0.8011; C 0.7545 0.9766 0.5428; C 0.6347 0.9294 0.6703; C 0.2827 0.9569 0.9355; C 0.1202 0.9136 0.0364; C 0.3158 0.8349 0.8704; C 0.8058 0.9434 0.6752; C 0.0714 0.8920 0.7847; C 0.8098 0.7825 0.6540; C 0.8184 0.7601 0.5364; C 0.6530 0.8110 0.5796; C 0.6657 0.7747 0.3895; C 0.5645 0.8065 0.4158; C 0.0223 0.8352 0.3588; C 0.8303 0.8388 0.2459; C 0.0864 0.8782 0.4337; C 0.7750 0.8836 0.2528; C 0.9340 0.9080 0.3685; H 0.3987 0.9265 0.8160; H 0.3903 0.9871 0.8124; H 0.1855 0.9552 0.6903; H 0.0765 0.0114 0.8185; H 0.2993 0.0302 0.9670; H 0.1591 0.0036 0.0183; H 0.9260 0.8579 0.9086; H 0.1434 0.8405 0.0743; H 0.9807 0.8677 0.0999; H 0.3945 0.8988 0.2385; H 0.3360 0.9577 0.2204; H 0.2357 0.9184 0.2826; H 0.2215 0.7887 0.9784; H 0.4326 0.7722 0.0036; H 0.2218 0.7646 0.8202; H 0.3613 0.8085 0.6982; H 0.5663 0.8165 0.8865; H 0.4497 0.8644 0.7646; H 0.8777 0.9885 0.5498; H 0.6829 0.0065 0.5480; H 0.6636 0.9599 0.4289; H 0.5357 0.9115 0.5607; H 0.5658 0.9595 0.6784; H 0.6719 0.9067 0.7683; H 0.4189 0.9549 0.0479; H 0.0128 0.9395 0.0063; H 0.3878 0.8573 0.9739; H 0.8978 0.9614 0.7860; H 0.9072 0.7787 0.7791; H 0.9220 0.7355 0.5556; H 0.6083 0.8325 0.6378; H 0.6318 0.7630 0.2768; H 0.4378 0.8234 0.3263; H 0.1066 0.8051 0.3817; H 0.7420 0.8119 0.1676; H 0.2273 0.8866 0.5261; H 0.6357 0.8971 0.1802; H 0.9375 0.9433 0.4013"}, "gas": {"Lu(C13H28N3)(C5H5)2": {"search": "The learned potential OrbMol-v2 relaxed 56 shaken starts, with any groups turned, and no other isomer tried. DFT relaxed the shape that it has in the crystal's start, and the potential's lowest. The second ended lower, by 0.6 kJ/mol. One ring was then turned halfway to its next atom and it was relaxed again, which gained under 0.3 kJ/mol, if anything.", "ligand_atoms_at_bonding_distance": "Lu has 10 C and 2 N", "dipole_D": 3.07, "structure_Å": "Lu -0.913 0.183 -0.768; N 2.189 -0.437 1.878; N -0.060 -0.799 1.095; N 1.235 0.588 -0.141; C 3.124 -2.639 2.640; C 2.990 -2.130 0.201; C 1.472 1.619 3.031; C 3.429 0.353 3.894; C -1.567 -1.016 3.032; C -0.697 -3.053 1.852; C 2.727 0.971 -2.054; C 2.474 2.730 -0.304; C 3.169 -1.515 1.592; C 2.661 0.744 2.629; C -0.383 -1.610 2.262; C 2.482 1.215 -0.560; C 1.136 -0.214 0.934; C -3.108 1.554 -1.017; C -2.042 2.449 -1.301; C -3.029 1.197 0.352; C -1.319 2.662 -0.096; C -1.924 1.888 0.923; C -1.795 -0.559 -3.102; C -0.382 -0.549 -3.212; C -2.158 -1.585 -2.190; C 0.131 -1.580 -2.378; C -0.965 -2.223 -1.753; H 3.177 -2.253 3.665; H 3.967 -3.332 2.488; H 2.191 -3.215 2.541; H 1.976 -2.543 0.081; H 3.707 -2.954 0.075; H 3.162 -1.402 -0.602; H 0.864 1.923 2.167; H 0.824 1.072 3.735; H 1.834 2.530 3.532; H 2.783 -0.212 4.585; H 4.326 -0.246 3.682; H 3.760 1.271 4.404; H -1.343 0.001 3.386; H -1.809 -1.640 3.907; H -2.462 -0.965 2.391; H -1.600 -3.087 1.219; H -0.882 -3.677 2.741; H 0.133 -3.498 1.284; H 2.770 -0.101 -2.295; H 3.672 1.438 -2.372; H 1.911 1.417 -2.647; H 1.693 3.211 -0.915; H 3.443 3.173 -0.583; H 2.277 2.969 0.750; H 4.177 -1.052 1.619; H 3.356 1.355 2.009; H 0.496 -1.616 2.932; H 3.327 0.773 0.001; H -3.852 1.198 -1.726; H -1.835 2.911 -2.266; H -3.710 0.530 0.878; H -0.452 3.308 0.025; H -1.603 1.832 1.960; H -2.479 0.106 -3.624; H 0.204 0.117 -3.843; H -3.173 -1.852 -1.897; H 1.180 -1.835 -2.244; H -0.902 -3.059 -1.061"}}}, "run_times": ["r²SCAN single point on a molecule, to choose its spin, in VASP (65 atoms): 165 s on 16 vCPUs (AMD EPYC).", "rev-vdW-DF2 relaxation of a crystal and its cell in VASP (260 atoms): 10,865 s on 32 vCPUs (Intel Xeon).", "single points on a crystal, up to r²SCAN+rVV10, in VASP (260 atoms): 3,559 s on 32 vCPUs (Intel Xeon).", "single points on a crystal, up to PBE0, in VASP (260 atoms): 13,138 s on 32 vCPUs (AMD EPYC).", "rev-vdW-DF2 single point on a molecule in its crystal's shape, in VASP (65 atoms): 161 s on 16 vCPUs (AMD EPYC).", "a search of a molecule's shapes, with the learned potential OrbMol-v2 (65 atoms): 1,195 s on 8 vCPUs (AMD EPYC).", "rev-vdW-DF2 relaxation of a molecule in VASP, 3 runs (65 atoms): 1,363 to 4,062 s each on 16 vCPUs (AMD EPYC).", "single points on a molecule, up to r²SCAN+rVV10, in VASP (65 atoms): 936 s on 16 vCPUs (Intel Xeon).", "single points on a molecule, up to PBE0, in VASP (65 atoms): 1,607 s on 16 vCPUs (AMD EPYC)."]}